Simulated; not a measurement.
{"formula": "Hf2NbC2", "space_group": "C2/c", "property": "electric field gradients and quadrupole couplings", "method": {"name": "r²SCAN", "program": "dft", "known_error": "In our tests on 74 crystals, 83 quadrupole couplings of various elements lay typically 10% from the measured ones, and within 25% four times in five, though small ones can be far off."}, "notes": ["The gradients are for atoms at rest. Vzz is the tensor's principal value of largest size. A coupling is the size of eQVzz/h, for the isotope's tabulated quadrupole moment Q (Stone, IAEA, INDC(NDS)-0833, 2021). A site's number counts its element's sites in the structure's order.", "Spin–orbit coupling is left out, which can move the gradients at and beside Hf. In our tests it moved some heavy elements' by next to nothing, and Bi's in Bi₂Se₃ by over half."], "caution": "Some of these results are doubtful; see the notes after them.", "values": {"sites": {"Hf1": {"Vzz_1e21_V_per_m2": -21.1, "asymmetry": 0.28, "isotope": "177Hf", "quadrupole_coupling_size_MHz": 1723, "highest_NQR_line_MHz": 366}, "Hf2": {"Vzz_1e21_V_per_m2": 39.8, "asymmetry": 0.05, "isotope": "177Hf", "quadrupole_coupling_size_MHz": 3244, "highest_NQR_line_MHz": 695}, "Nb": {"Vzz_1e21_V_per_m2": -8.37, "asymmetry": 0.66, "Vzz_axis": "towards a neighbouring C", "isotope": "93Nb", "quadrupole_coupling_size_MHz": 64.7, "highest_NQR_line_MHz": 10.4}, "C": {"Vzz_1e21_V_per_m2": 0.33, "asymmetry": 0.48}}}, "structure": {"cell": {"a": 5.554, "b": 9.823, "c": 5.548, "beta": 108.13}, "sites": [["Hf", "4e", 0, 0.0747, 0.25], ["Hf", "4e", 0, 0.7525, 0.25], ["Nb", "4e", 0, 0.4387, 0.25], ["C", "8f", 0.2449, 0.4162, 0.0005]], "relaxed_in": "r²SCAN", "starting_structure": "a calculated one from the Alexandria database"}, "ground_state": {"method": "r²SCAN", "program": "dft", "energy_above_hull_meV_per_atom": 79, "magnetic_order": "none"}, "notes_on_the_results": {"notes": ["By Löwdin's projections, Nb's d orbitals hold 4.01 electrons, and dxy + dx²−y² − (dxz + dyz)/2 − dz² is +0.02, with z along the axis of Vzz. These counts move charge from anions to cations, so they compare only between sites with like neighbours, and to about 0.03 electron. A positive imbalance makes Vzz more positive, but uneven p orbitals, which aren't counted, often outweigh it.", "At Hf1, Hf2 and C, a coarser mesh of k-points may change the gradient by up to a quarter, or by 0.04 × 10²¹ V/m² where it is small."]}, "run_times": {"this_property": ["r²SCAN single point with electric field gradients, 2 runs (10 atoms): 30 s (1,440 k-points) and 42 s (2,700 k-points) on 16 vCPUs (AMD EPYC).", "r²SCAN single point (10 atoms, 600 k-points): 31 s on 16 vCPUs (Intel Xeon).", "Together these used 27 vCPU-minutes."]}}